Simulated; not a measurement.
{"formula": "BaSi2", "space_group": "P6/mmm", "property": "electron–phonon coupling and superconductivity", "method": {"name": "An attempt at harmonic phonons and their coupling to the electrons by linear response in r²SCAN, without spin–orbit coupling", "program": "dft", "known_error": "In our tests, several metals that have been made had an imaginary phonon in PBEsol, and of the 48 that didn't, three had one in r²SCAN."}, "notes": ["The remaining notes are on the crystal's structure and ground state.", "A real form can lie above another if it is made at high pressure or temperature. DFT can also misrank two forms, as r²SCAN puts rutile above anatase, and hcp Co above bcc."], "caution": "The crystal's structure or ground state is in some doubt; see the notes after the results.", "values": {"electron_phonon_coupling_lambda": null, "superconducting_temperature_K": null}, "structure": {"cell": {"a": 4.13, "c": 5.113}, "sites": [["Ba", "1a", 0, 0, 0], ["Si", "2d", "1/3", "2/3", 0.5]], "relaxed_in": "r²SCAN", "starting_structure": "a calculated one from the Materials Project"}, "ground_state": {"method": "r²SCAN", "program": "dft", "energy_above_hull_meV_per_atom": 63, "magnetic_order": "none"}, "notes_on_the_results": {"notes": ["No value is given. In r²SCAN it has an imaginary harmonic phonon, of 13.0i meV at q = (0, 0, 0.33) in the reciprocal axes of the cell that is given. The crystal may distort, or be held by its atoms' own motion, or the functional may be wrong. In that phonon, Si has 100% of the atoms' mean square displacement. That displacement is 100% along c. Of the mean square motion between Si and its nearest neighbours (Si), nearly all is across the bonds.", "The remaining notes are on the crystal's structure and ground state.", "The crystal lies 63 meV per atom above another structure of this formula, one from the Materials Project in space group Pnma."]}, "run_times": {"this_property": ["r²SCAN single point (3 atoms, 180 k-points): 6 s on 4 vCPUs (Intel Xeon).", "r²SCAN relaxation (3 atoms, 648 k-points, 5 steps): 10 s on 4 vCPUs (Intel Xeon).", "r²SCAN relaxation (3 atoms, 3,328 k-points, 4 steps): 8 s on 16 vCPUs (Intel Xeon).", "r²SCAN DFPT electron–phonon coupling with its ground state, Boltzmann resistivity and Eliashberg equations, stopped early after an imaginary phonon (3 atoms, 9×9×9 k-mesh, 3×3×3 q-mesh): 41 s on 16 vCPUs (Intel Xeon).", "Together these used 14 vCPU-minutes."]}}